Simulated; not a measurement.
{"formula": "La2Hf2O7", "space_group": "Fd-3m", "property": "cell", "units": {"volume": "Å³ per atom", "a": "Å"}, "notes": ["A calculated cell leaves out zero-point and thermal expansion, unless its method names them.", "The starting structure is a calculated one from the Materials Project, with 22 atoms in the primitive cell.", "A method without structure_from relaxed the crystal itself. Its time sums all of its runs on this crystal, with any search of magnetic orders. A method with structure_from starts from that ground state, whose runs its time leaves out, and so does one with relaxed_again_from, which then relaxes the crystal by its own method. Runs on elements and free atoms, which many crystals share, are mostly left out too. Machines differ, so like runs' times can differ severalfold. K-points are counted before symmetry."], "calculated": {"the local density approximation": [{"method": "LDA", "program": "our DFT code", "values": {"volume": 13.62, "a": 10.621}, "vCPU_hours": 0.078, "longest_run": "Our DFT code, LDA single point with band energies (22 atoms, 3×3×3 k-mesh, bands at 20 k-points): 17 s on 4 vCPUs (Intel Xeon)"}], "GGAs": [{"method": "AM05", "program": "VASP 6.6.1", "values": {"volume": 13.99, "a": 10.718}}, {"method": "BLYP", "program": "our DFT code", "values": {"volume": 14.89, "a": 10.942}, "vCPU_hours": 0.1, "longest_run": "Our DFT code, BLYP single point with band energies (22 atoms, 3×3×3 k-mesh, bands at 21 k-points): 18 s on 4 vCPUs (Intel Xeon)"}, {"method": "PBE", "program": "our DFT code", "values": {"volume": 14.44, "a": 10.832}, "vCPU_hours": 0.094, "longest_run": "Our DFT code, PBE single point with band energies (22 atoms, 3×3×3 k-mesh, bands at 21 k-points): 16 s on 4 vCPUs (Intel Xeon)"}, {"method": "PBEsol", "program": "our DFT code", "values": {"volume": 13.96, "a": 10.709}, "vCPU_hours": 0.08, "longest_run": "Our DFT code, PBEsol single point with band energies (22 atoms, 3×3×3 k-mesh, bands at 20 k-points): 17 s on 4 vCPUs (Intel Xeon)"}, {"method": "revPBE", "program": "our DFT code", "values": {"volume": 14.69, "a": 10.893}, "vCPU_hours": 0.1, "longest_run": "Our DFT code, revPBE relaxation (22 atoms, 3×3×3 k-mesh, 6 steps): 17 s on 4 vCPUs (Intel Xeon)"}, {"method": "RPBE", "program": "our DFT code", "values": {"volume": 14.78, "a": 10.916}, "vCPU_hours": 0.1, "longest_run": "Our DFT code, RPBE single point with band energies (22 atoms, 3×3×3 k-mesh, bands at 21 k-points): 19 s on 4 vCPUs (Intel Xeon)"}], "GGAs with dispersion forces": [{"method": "BEEF-vdW", "program": "VASP 6.6.1", "values": {"volume": 14.56, "a": 10.861}}, {"method": "optB86b-vdW", "program": "VASP 6.6.1", "values": {"volume": 14.18, "a": 10.765}}, {"method": "optB88-vdW", "program": "VASP 6.6.1", "values": {"volume": 14.32, "a": 10.8}}, {"method": "PBE+D3", "program": "our DFT code", "values": {"volume": 14.21, "a": 10.773}, "vCPU_hours": 0.094, "longest_run": "Our DFT code, PBE+D3 single point with band energies (22 atoms, 3×3×3 k-mesh, bands at 21 k-points): 16 s on 4 vCPUs (Intel Xeon)"}, {"method": "rev-vdW-DF2", "program": "VASP 6.6.1", "values": {"volume": 14.21, "a": 10.773}}, {"method": "revPBE+D3", "program": "our DFT code", "values": {"volume": 14.24, "a": 10.78}, "vCPU_hours": 0.099, "longest_run": "Our DFT code, revPBE+D3 single point (22 atoms, 3×3×3 k-mesh, spin-polarised): 15 s on 4 vCPUs (Intel Xeon)"}, {"method": "rVV10", "program": "VASP 6.6.1", "values": {"volume": 14.62, "a": 10.875}}, {"method": "vdW-DF-cx", "program": "VASP 6.6.1", "values": {"volume": 14.04, "a": 10.731}}, {"method": "vdW-DF2", "program": "VASP 6.6.1", "values": {"volume": 15.15, "a": 11.006}}, {"method": "vdW-DF3-opt2", "program": "VASP 6.6.1", "values": {"volume": 14.15, "a": 10.76}}], "meta-GGAs": [{"method": "LAK", "program": "VASP 6.6.1", "values": {"volume": 14.54, "a": 10.857}}, {"method": "MS2", "program": "VASP 6.6.1", "values": {"volume": 14.03, "a": 10.728}}, {"method": "revTPSS", "program": "VASP 6.6.1", "values": {"volume": 14.21, "a": 10.774}}, {"method": "r²SCAN", "program": "our DFT code", "values": {"volume": 14.21, "a": 10.773}, "vCPU_hours": 0.11, "longest_run": "Our DFT code, r²SCAN single point (22 atoms, 5×5×5 k-mesh): 32 s on 4 vCPUs (AMD EPYC 7R43)"}, {"method": "r²SCAN+D3", "program": "our DFT code", "values": {"volume": 14.11, "a": 10.748}, "vCPU_hours": 0.12, "longest_run": "Our DFT code, r²SCAN+D3 single point with band energies (22 atoms, 3×3×3 k-mesh, bands at 21 k-points): 21 s on 4 vCPUs (Intel Xeon)"}, {"method": "r²SCAN+D4", "program": "our DFT code", "values": {"volume": 14.13, "a": 10.753}, "vCPU_hours": 0.11, "longest_run": "Our DFT code, r²SCAN+D4 single point (22 atoms, 3×3×3 k-mesh, spin-polarised): 19 s on 4 vCPUs (Intel Xeon)"}, {"method": "r²SCAN+rVV10", "program": "our DFT code", "values": {"volume": 14.1, "a": 10.745}, "vCPU_hours": 0.19, "longest_run": "Our DFT code, r²SCAN+rVV10 single point (22 atoms, 3×3×3 k-mesh, spin-polarised): 19 s on 4 vCPUs (Intel Xeon)"}, {"method": "SCAN", "program": "VASP 6.6.1", "values": {"volume": 14.07, "a": 10.739}}], "hybrid functionals": [{"method": "B3LYP", "program": "our DFT code", "values": {"volume": 14.56, "a": 10.861}, "vCPU_hours": 0.33, "longest_run": "Our DFT code, r²SCAN single point (22 atoms, 5×5×5 k-mesh): 32 s on 4 vCPUs (AMD EPYC 7R43)"}, {"method": "HSE06", "program": "our DFT code", "values": {"volume": 14.17, "a": 10.764}, "vCPU_hours": 0.31, "longest_run": "Our DFT code, r²SCAN single point (22 atoms, 5×5×5 k-mesh): 32 s on 4 vCPUs (AMD EPYC 7R43)"}, {"method": "HSE06+D3", "program": "our DFT code", "values": {"volume": 13.86, "a": 10.685}, "vCPU_hours": 0.33, "longest_run": "Our DFT code, HSE06+D3 relaxation (22 atoms, 2×2×2 k-mesh, 6 steps): 23 s on 16 vCPUs (AMD EPYC)"}, {"method": "HSEsol", "program": "our DFT code", "values": {"volume": 13.85, "a": 10.682}, "vCPU_hours": 1.1, "longest_run": "Our DFT code, HSEsol single point with band energies (22 atoms, 16 k-points, bands at 1 k-point): 1.8 min on 16 vCPUs (Intel Xeon)"}, {"method": "PBE0", "program": "our DFT code", "values": {"volume": 14.18, "a": 10.765}, "vCPU_hours": 0.47, "longest_run": "Our DFT code, PBE0 relaxation (22 atoms, 2×2×2 k-mesh, 4 steps): 54 s on 16 vCPUs (Intel Xeon)"}, {"method": "r²SCAN0", "program": "our DFT code", "values": {"volume": 14.07, "a": 10.739}, "vCPU_hours": 0.36, "longest_run": "Our DFT code, r²SCAN single point (22 atoms, 5×5×5 k-mesh): 32 s on 4 vCPUs (AMD EPYC 7R43)"}, {"method": "r²SCANh", "program": "our DFT code", "values": {"volume": 14.15, "a": 10.758}, "vCPU_hours": 0.32, "longest_run": "Our DFT code, r²SCAN single point (22 atoms, 5×5×5 k-mesh): 32 s on 4 vCPUs (AMD EPYC 7R43)"}]}, "without_a_value": [{"methods": ["r²SCAN-L in VASP"], "why": "Our set-up doesn't run it."}, {"methods": ["OFR2 in VASP"], "why": "Our set-up doesn't run it."}]}